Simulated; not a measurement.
{"material": "amorphous SiO₂/largely crystalline HfO₂ with an oxide layer of 75% Al and 25% Po", "family": "dipole layers between amorphous silica and largely crystalline hafnia", "design": {"dopant": "Po", "codopant": "Al", "share": 75}, "added_cations_1e14_per_cm2": {"Al": 5.44, "Po": 1.81}, "method": "Learned potentials made this structure. NEP89 quenched the two films, and PET-MAD relaxed them, and then, with every mass set to 25 u, melted the middle of the stack at 5000 K, held it at 3200 K for 4.5 ps, cooled it to 1400 K in 9 ps and then to 100 K, and relaxed it. r²SCAN at 500 eV (PAW, Γ point, dipole correction) then relaxed it for up to 12 steps, towards 0.12 eV/Å. Atoms tagged 0 stayed where the potentials put them, and those tagged 2 moved as one body. The undoped stacks' and crystalline oxides' values were calculated beforehand in the DFT code, with the same PAW files. A threshold shift is the vacuum step of a blank, which is the same stack with a layer of HfO₂, less this stack's.", "check_against_measurements": "This method missed its check: for six elements, differences between mean shifts were 0.32 V off, where 0.25 was allowed and predicting no change gives 0.44. That supports a large change's direction, and not its size. The other quantities are unchecked. Measured with Al alone, in other stacks: +40 mV for each 10¹⁴/cm² (Suarez-Segovia et al., IEEE Electron Device Letters), and +0.12 V for 0.56 nm of its oxide (Zheng et al., IEEE Transactions on Electron Devices, 2022). No measured shift was compared for Po.", "limits": "There is no silicon channel, gate metal or fixed charge, and the layer was put at the interface by hand. The potentials have no explicit long-range electrostatics. PET-MAD's energies favour large dipoles more than r²SCAN's do, so it probably exaggerates differences between layers. The slab's free faces can set its gap. The melt's height is fixed by an assumed volume for each oxide, which the added thickness mostly repeats.", "note": "This is one small glass. Its step scatters from glass to glass by 0.6 to 1.2 V, depending on the layer, so only the mean of many is a prediction. A state's shares are as the DFT code divides it among the atoms, and another division would give other shares.", "zero_of_the_shifts": "The blank only adds HfO₂ to HfO₂, which should shift nothing, yet its vacuum step lies 0.26 ± 0.05 V from that of the stack with no layer, for an unknown cause. So the zero of these shifts is unsure by about that much, and those from the blank were mostly more negative than the measured ones.", "threshold_shift_of_all_cells_V": {"mean": -0.368, "standard_error": 0.079, "cells": 126, "mean_from_the_stack_with_no_layer": -0.106}, "r2SCAN": {"vacuum_step_hafnia_less_silica_eV": 1.275, "slab_gap_eV": 1.092, "highest_filled_state_shares": {"O": 0.93, "Si": 0.02, "Hf": 0.02, "Al": 0.01, "Po": 0.02}, "lowest_empty_state_shares": {"O": 0.5, "Si": 0.03, "Hf": 0.0, "Al": 0.0, "Po": 0.46}, "threshold_shift_V": -2.775, "largest_force_left_eV_per_angstrom": 0.09, "dopants": {"Al": {"effective_coordination_number": 3.76, "oxygen_bond_angstrom": 1.756, "share_of_its_oxygens_on_Si": 0.67, "share_of_its_oxygens_on_Hf": 0.42}, "Po": {"effective_coordination_number": 4.05, "oxygen_bond_angstrom": 2.083, "share_of_its_oxygens_on_Si": 0.3, "share_of_its_oxygens_on_Hf": 0.7}}, "Si_O_Si_bridges": 38, "oxygens_on_one_Si": 20, "O_O_bonds": 0}, "structure_from_the_learned_potentials": {"cell_angstrom": [10.5, 10.5, 29.0], "elements": "O Si O O O O Si O O O Si O O O Si O O Si O Si O Si O O O Si O Si Si O Si Si O O O O Si O O O O O Si O O O O O Si Si Si Si O O O O O O O O Si O O Si Si Si O O Si O Si O O Hf O Hf Hf Hf Hf O Hf O Hf Hf O O Hf O Hf O Hf O Hf O O Hf O O O Hf O Hf O O O O O O O O O O Hf O O O O O O O O O O O Hf Hf Hf O Hf O O Hf O O O O Hf O Hf O Hf O O O O Al O O Al Al Po O O O O Al Al O O Po O Al O O O", "tags": "010100001001101001000101011101000010001111011110110101011011111010010011112211221221121212112222111112212221122121222111122212211112121112222121111111111111111111111", "positions_angstrom": [[2.121, 7.28, 5.321], [7.054, 8.409, 11.806], [10.264, 1.556, 8.056], [6.142, 2.342, 14.966], [2.691, 8.242, 7.81], [8.355, 8.876, 6.876], [4.831, 10.38, 6.205], [0.05, 10.174, 6.095], [5.588, 0.849, 11.222], [6.27, 8.581, 8.444], [0.687, 0.964, 6.832], [2.4, 9.014, 17.745], [1.349, 2.808, 10.085], [10.127, 7.461, 5.692], [3.113, 8.419, 16.276], [0.096, 8.623, 8.108], [5.405, 4.219, 6.471], [5.691, 7.211, 9.404], [1.073, 3.748, 7.661], [0.381, 2.865, 8.815], [3.674, 9.359, 5.626], [8.704, 3.391, 10.733], [3.021, 3.514, 5.798], [3.592, 6.923, 16.547], [0.8, 4.905, 5.337], [6.78, 5.877, 15.141], [8.656, 2.222, 15.364], [2.689, 2.427, 13.5], [0.868, 6.426, 5.905], [5.697, 8.387, 12.582], [1.425, 3.586, 6.086], [3.498, 0.993, 8.427], [4.831, 1.484, 5.731], [4.603, 10.494, 7.797], [7.575, 9.864, 11.249], [6.742, 6.724, 6.714], [9.913, 8.779, 6.646], [4.023, 2.496, 8.03], [3.31, 0.847, 9.983], [1.34, 5.168, 10.903], [7.451, 0.922, 13.308], [7.702, 4.605, 10.95], [6.857, 8.356, 6.958], [4.461, 7.776, 10.175], [8.325, 7.669, 12.59], [9.438, 3.489, 9.287], [6.927, 7.151, 10.641], [1.055, 6.288, 7.524], [1.584, 6.664, 11.419], [7.4, 1.347, 14.921], [1.317, 7.613, 8.414], [9.955, 8.298, 12.509], [0.813, 2.128, 5.683], [0.333, 6.956, 12.452], [2.126, 0.716, 7.575], [3.748, 1.939, 12.418], [1.726, 3.448, 12.75], [6.137, 9.443, 5.962], [7.919, 1.934, 10.847], [1.492, 7.464, 9.982], [3.987, 0.688, 11.447], [9.889, 3.538, 11.818], [2.912, 7.002, 12.207], [5.452, 5.758, 7.084], [7.065, 0.906, 11.782], [3.242, 7.932, 6.293], [4.287, 6.706, 6.478], [3.475, 9.822, 12.05], [4.372, 2.923, 6.486], [5.309, 5.519, 8.691], [0.955, 3.703, 11.408], [0.438, 3.569, 16.099], [4.213, 9.457, 20.023], [7.752, 0.239, 18.351], [2.447, 3.223, 21.658], [4.198, 4.637, 22.144], [5.951, 8.076, 19.556], [0.525, 0.22, 18.306], [4.197, 9.884, 22.157], [5.952, 5.749, 21.863], [7.73, 5.518, 18.299], [9.446, 3.219, 21.662], [0.697, 4.634, 22.144], [2.454, 8.04, 19.613], [0.66, 4.32, 19.866], [2.447, 0.497, 21.861], [9.409, 2.816, 19.571], [4.196, 8.51, 23.629], [1.866, 2.262, 16.162], [7.693, 3.262, 23.616], [2.482, 3.005, 19.484], [5.375, 5.149, 15.53], [9.448, 1.968, 23.246], [2.446, 8.471, 21.674], [4.194, 3.265, 23.614], [0.698, 9.883, 22.157], [6.366, 9.202, 17.888], [7.608, 4.358, 20.001], [9.597, 6.428, 18.264], [4.92, 3.287, 16.099], [7.706, 7.035, 19.814], [7.699, 4.635, 22.147], [0.697, 6.069, 23.674], [7.655, 1.767, 19.827], [4.198, 0.826, 23.674], [5.944, 3.225, 21.66], [5.945, 8.472, 21.674], [2.197, 6.228, 18.504], [3.121, 3.78, 17.551], [0.698, 0.825, 23.675], [0.7, 3.263, 23.614], [0.788, 9.578, 19.968], [2.448, 7.216, 23.253], [6.02, 6.587, 18.042], [7.703, 6.069, 23.677], [9.447, 0.492, 21.866], [5.949, 0.497, 21.863], [0.634, 7.125, 20.147], [9.398, 9.367, 18.055], [2.102, 8.788, 15.095], [0.66, 1.822, 19.788], [9.449, 5.747, 21.859], [9.446, 8.468, 21.672], [4.197, 6.07, 23.673], [5.937, 2.929, 19.554], [7.696, 9.882, 22.159], [5.948, 1.973, 23.244], [7.696, 9.601, 20.044], [4.138, 5.676, 18.037], [2.218, 1.423, 18.081], [4.152, 4.328, 19.975], [2.448, 1.973, 23.243], [9.403, 1.369, 18.063], [2.446, 5.749, 21.858], [4.176, 1.816, 19.645], [9.874, 8.635, 10.907], [9.414, 8.111, 19.611], [7.698, 0.824, 23.679], [9.449, 7.215, 23.253], [0.698, 8.51, 23.629], [5.949, 7.218, 23.255], [4.217, 7.002, 19.659], [7.693, 8.509, 23.63], [8.966, 3.863, 17.927], [4.506, 9.284, 16.047], [4.07, 8.218, 11.845], [6.073, 1.461, 17.937], [10.338, 9.406, 13.567], [7.597, 5.894, 12.045], [6.248, 8.961, 16.095], [4.235, 0.379, 17.993], [6.8, 7.474, 15.41], [0.052, 0.832, 11.007], [7.235, 10.464, 15.8], [7.992, 5.14, 16.041], [9.19, 3.667, 16.177], [0.595, 5.817, 18.959], [0.76, 0.456, 16.235], [1.833, 1.219, 14.18], [9.468, 10.304, 9.866], [3.902, 1.48, 16.285], [1.068, 10.115, 14.688], [7.05, 5.524, 13.575], [3.226, 3.258, 14.78], [5.846, 4.065, 17.879]]}, "structure_after_r2SCAN": {"cell_angstrom": [10.5, 10.5, 29.0], "elements": "O Si O O O O Si O O O Si O O O Si O O Si O Si O Si O O O Si O Si Si O Si Si O O O O Si O O O O O Si O O O O O Si Si Si Si O O O O O O O O Si O O Si Si Si O O Si O Si O O Hf O Hf Hf Hf Hf O Hf O Hf Hf O O Hf O Hf O Hf O Hf O O Hf O O O Hf O Hf O O O O O O O O O O Hf O O O O O O O O O O O Hf Hf Hf O Hf O O Hf O O O O Hf O Hf O Hf O O O O Al O O Al Al Po O O O O Al Al O O Po O Al O O O", "tags": "010100001001101001000101011101000010001111011110110101011011111010010011112211221221121212112222111112212221122121222111122212211112121112222121111111111111111111111", "positions_angstrom": [[2.121, 7.28, 5.321], [6.941, 8.271, 11.787], [10.264, 1.556, 8.056], [5.55, 1.748, 14.846], [2.691, 8.242, 7.81], [8.355, 8.876, 6.876], [4.831, 10.38, 6.205], [0.05, 10.174, 6.095], [5.448, 0.836, 11.24], [6.27, 8.581, 8.444], [0.687, 0.964, 6.832], [1.898, 8.551, 17.719], [1.282, 2.713, 10.11], [10.127, 7.461, 5.692], [2.58, 7.946, 16.258], [0.096, 8.623, 8.108], [5.405, 4.219, 6.471], [5.643, 7.182, 9.382], [1.073, 3.748, 7.661], [0.381, 2.865, 8.815], [3.674, 9.359, 5.626], [8.606, 3.279, 10.712], [3.021, 3.514, 5.798], [3.012, 6.425, 16.502], [0.8, 4.905, 5.337], [6.325, 5.436, 15.107], [8.048, 1.842, 15.505], [2.361, 2.13, 13.59], [0.868, 6.426, 5.905], [5.582, 8.249, 12.552], [1.425, 3.586, 6.086], [3.498, 0.993, 8.427], [4.831, 1.484, 5.731], [4.603, 10.494, 7.797], [7.417, 9.732, 11.206], [6.742, 6.724, 6.714], [9.913, 8.779, 6.646], [4.023, 2.496, 8.03], [3.251, 0.84, 9.969], [1.264, 5.045, 10.903], [7.274, 0.643, 13.31], [7.571, 4.466, 10.904], [6.857, 8.356, 6.958], [4.38, 7.734, 10.103], [8.168, 7.435, 12.554], [9.394, 3.424, 9.287], [6.82, 7.036, 10.603], [1.055, 6.288, 7.524], [1.515, 6.545, 11.402], [6.908, 0.899, 14.934], [1.317, 7.613, 8.414], [9.775, 8.097, 12.457], [0.813, 2.128, 5.683], [0.253, 6.839, 12.401], [2.126, 0.716, 7.575], [3.488, 1.705, 12.538], [1.551, 3.255, 12.789], [6.137, 9.443, 5.962], [7.88, 1.769, 10.87], [1.429, 7.39, 9.978], [3.849, 0.589, 11.466], [9.775, 3.438, 11.8], [2.87, 6.836, 12.156], [5.452, 5.758, 7.084], [6.926, 0.764, 11.79], [3.242, 7.932, 6.293], [4.287, 6.706, 6.478], [3.349, 9.668, 11.928], [4.372, 2.923, 6.486], [5.309, 5.519, 8.691], [0.853, 3.594, 11.442], [-0.11, 3.18, 16.128], [3.596, 9.003, 19.993], [7.149, -0.194, 18.408], [1.821, 2.723, 21.675], [3.571, 4.138, 22.161], [5.328, 7.621, 19.565], [-0.082, -0.202, 18.299], [3.57, 9.385, 22.175], [5.325, 5.25, 21.881], [7.108, 5.086, 18.341], [8.82, 2.72, 21.679], [0.07, 4.135, 22.161], [1.83, 7.586, 19.626], [0.055, 3.844, 19.874], [1.82, -0.002, 21.879], [8.807, 2.356, 19.602], [3.57, 8.011, 23.646], [1.386, 1.946, 16.249], [7.067, 2.762, 23.634], [1.901, 2.497, 19.543], [4.989, 4.571, 15.395], [8.822, 1.469, 23.263], [1.82, 7.971, 21.691], [3.567, 2.766, 23.632], [0.072, 9.383, 22.175], [5.765, 8.792, 17.889], [6.976, 3.89, 20.015], [8.99, 5.983, 18.301], [4.517, 2.75, 16.142], [7.083, 6.575, 19.82], [7.073, 4.135, 22.164], [0.07, 5.569, 23.692], [7.042, 1.294, 19.865], [3.571, 0.326, 23.691], [5.318, 2.725, 21.677], [5.318, 7.973, 21.691], [1.564, 5.797, 18.488], [2.504, 3.311, 17.607], [0.071, 0.325, 23.693], [0.074, 2.764, 23.632], [0.197, 9.105, 19.934], [1.821, 6.716, 23.27], [5.388, 6.154, 18.046], [7.076, 5.569, 23.695], [8.82, -0.008, 21.884], [5.323, -0.002, 21.881], [0.023, 6.65, 20.184], [8.788, 8.936, 18.076], [1.586, 8.396, 15.072], [0.05, 1.336, 19.8], [8.822, 5.248, 21.877], [8.819, 7.969, 21.69], [3.571, 5.57, 23.69], [5.338, 2.466, 19.578], [7.069, 9.383, 22.177], [5.321, 1.473, 23.262], [7.07, 9.121, 20.059], [3.502, 5.219, 18.073], [1.662, 0.948, 18.122], [3.535, 3.85, 19.987], [1.822, 1.474, 23.26], [8.792, 0.934, 18.077], [1.82, 5.25, 21.876], [3.61, 1.324, 19.664], [9.671, 8.473, 10.852], [8.81, 7.65, 19.625], [7.071, 0.324, 23.696], [8.822, 6.716, 23.27], [0.071, 8.011, 23.646], [5.323, 6.718, 23.272], [3.591, 6.533, 19.68], [7.066, 8.009, 23.648], [8.371, 3.441, 17.977], [3.968, 8.809, 16.032], [3.979, 8.09, 11.795], [5.499, 1.058, 17.88], [10.005, 9.246, 13.494], [7.368, 5.7, 12.058], [5.704, 8.51, 16.099], [3.646, -0.105, 18.014], [6.254, 7.02, 15.423], [0.125, 0.597, 11.083], [6.714, 9.968, 15.697], [7.524, 4.742, 16.034], [8.655, 3.283, 16.251], [-0.018, 5.354, 18.993], [0.261, 0.116, 16.23], [1.432, 0.927, 14.158], [9.415, 10.234, 9.967], [3.349, 1.034, 16.312], [0.687, 9.837, 14.712], [6.73, 5.252, 13.518], [2.79, 2.939, 14.913], [5.254, 3.646, 17.9]]}, "run_times": ["melt and quench of 2 cells with the learned potential PET-MAD, 64 runs (165 atoms): 3,810 to 7,407 s each on 4 vCPUs (AMD EPYC).", "r²SCAN relaxation, 127 runs (165 atoms): 298 to 1,766 s each on 16 vCPUs (AMD EPYC, Intel Xeon).", "HSE06 single point, 4 runs (165 atoms): 636 to 881 s each on 16 vCPUs (AMD EPYC, Intel Xeon)."]}